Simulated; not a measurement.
{"subject": "Diffusion of one Mo adatom on one layer of pseudomorphic Ru on Pt(111)", "series": ["Adatoms on one layer of pseudomorphic Ru on Pt(111), in which the adatom changes", "Mo adatoms on Pt(111), with a pseudomorphic cap beneath them, in which the cap changes"], "substrate": "The cell has Pt₄₈Ru₁₆ and one adatom, in 11.08 × 11.08 Å at 60°, and is 22.3 Å high. It was cut from the fcc crystal (a = 3.918 Å in PBEsol), with close-packed rows along x, and its lowest 32 atoms are held. The added element's arrangement is a chosen model, begun on the sites that continue the metal's own stacking, and wasn't compared with others, such as mixed, clustered or misfitted ones. The clean slab was relaxed in each semilocal method, also from one random shake, which found nothing lower by over 0.02 eV. No other reconstruction was tried, whatever the real face does.", "method": {"PBEsol": "Plane-wave PAW in the DFT code, with a cutoff of 420 eV (the middle of a smooth one), 3 × 3 k-points centred on Γ, Gaussian smearing of 0.15 eV extrapolated to zero, and a dipole correction. Sites and saddles were run without spin, unless a test of each found a lower magnetic state. Each site and saddle is converged to 0.03 eV/Å on DFT's own forces, and each saddle's DFT curvature along its path is negative or nearly zero, unless a doubt says otherwise. Forces had an SCF tolerance of 1e-6 eV an atom, which is looser than the default. Each energy had the default, and the program's search for lower electronic states. In a magnetic slab that search keeps the order of the slab's moments.", "r²SCAN+rVV10": "Converged in the same way at its own lattice constant (+0.2%), with a cutoff of 570 eV. Its points began at PBEsol's, and it had no search of its own for other sites or paths.", "RPBE": "Converged in the same way at its own lattice constant (+1.9%), with a cutoff of 420 eV. Its points began at PBEsol's, and it had no search of its own for other sites or paths.", "search": "The learned potential PET-MAD-S v1.6.0 and then PET-OMAD-S v1.0.0, corrected to this case's 54 PBEsol points, proposed the structures. From 12 unlike places it found 4 sites and traced 6 paths between sites, and 5 exchanges with one surface atom, of which DFT followed the lowest if it came within about 0.6 eV of the hops. Every energy here is DFT's, but which sites a saddle joins, and the stability of each point in other directions, rest on that corrected potential.", "left_out": "The energies have no zero-point or thermal part, and no spin–orbit coupling. The cell is neutral, and the surface has no defects but those named."}, "known_errors": ["No measurement on a strained, capped, alloyed or partly covered metal was compared. Against 87 measured barriers on flat faces, mostly of metals, r²SCAN+rVV10's median error is 26% (0.08 eV), more often too high than too low, which misses our mark of 20%. Between cases that share an adatom or a substrate and differ by over 0.1 eV, it has the right order in 169 of 186 pairs, with a mean error of 47% of the mean difference. The measurements have errors too, and those of different laboratories sometimes differ severalfold. On the 67 that all three have, the median errors are 25% in r²SCAN+rVV10, 26% in PBEsol and 19% in RPBE.", "Against 26 measured adsorption energies of metal atoms, nearly all on metals, r²SCAN+rVV10's median error is 26% (0.53 eV; always guessing the measured median gives 15%), and it binds too strongly in 21. That misses our mark of 10%.", "A harder search from other starts, begun on another potential, was made for 24 random cases of this sort. It changed none of 31 barriers by over 0.03 eV, and 2 more had a value in only one of the searches. Rearranged structures are only met by chance, and it met one over 0.1 eV below the usual search's lowest in 1 of those cases. In one its lowest site was 1.6 eV (20%) higher.", "In 15 random cases on flat metals, two more layers with a finer k-mesh and more vacuum changed barriers by a mean of 0.01 eV (2% of their mean size) and at most 0.03 eV, and adsorption energies by a mean of 0.04 eV (1% or less of their mean size) and at most 0.14 eV. In 1 case the larger cell gave no barrier. In one more the two cells' lowest sites were unlike structures, 2.8 eV apart.", "In 11 random cases on flat metals, a wider cell changed barriers by a mean of 0.01 eV (3% of their mean size) and at most 0.07 eV, and adsorption energies by a mean of 0.04 eV (1% of their mean size) and at most 0.11 eV. In one more the two cells' lowest sites were unlike structures, 1.1 eV apart."], "meanings": "An adsorption energy is from the clean slab and the free atom, and is negative where the atom binds. A barrier for hopping is the highest saddle on the lowest route that was found from the adatom's lowest site to a copy of it, less that site's energy. A structure counts as rearranged, and not as a site, if an atom of the slab has left its place, or if the adatom lies over 2 Å below where it would touch the slab from above (by covalent radii).", "doubts": ["Some of these results are doubtful; see the notes after them."], "energies_eV": {"barrier for hopping, in the easiest direction": {"PBEsol": 0.402, "r²SCAN+rVV10": 0.394, "RPBE": 0.357}, "adsorption energy": {"PBEsol": -7.032, "r²SCAN+rVV10": -5.98, "RPBE": -5.721}}, "not_found": ["The barrier for exchange with a surface atom isn't given in PBEsol, as its path falls into a lower well on the way, on the corrected potential.", "The barrier for exchange with a surface atom isn't given in r²SCAN+rVV10, as its path falls into a lower well on the way, on the corrected potential.", "The barrier for exchange with a surface atom isn't given in RPBE, as its path falls into a lower well on the way, on the corrected potential."], "agreement_between_methods": ["The barrier for hopping spans 0.045 eV among these 3 methods, or 12% of their mean size.", "The adsorption energy spans 1.311 eV among these 3 methods, or 21% of their mean size.", "They agree on the sign of each energy that more than one of them gives."], "rates_per_second": {"about": "At 25, 100, 250 and 400 °C, for crossing one copy of that saddle from the site that its barrier counts from, by transition-state theory with no tunnelling or recrossing. Every method takes PBEsol's prefactors, which treat the adatom alone, on a held slab, as a quantum harmonic oscillator. The prefactors haven't been checked against measurements, and an error of 0.1 eV in a barrier changes a rate 49-fold at 25 °C and 5.6-fold at 400 °C.", "hopping, in the easiest direction": {"prefactor": "2.5e12, 2.5e12, 2.5e12, 2.5e12 (from vibrations of 3.5, 3.5 and 7.1 THz at the site, and 4.8 and 7.3 THz across the saddle)", "PBEsol": "4.0e5, 9.2e6, 3.3e8, 2.4e9", "r²SCAN+rVV10": "5.4e5, 1.2e7, 4.0e8, 2.8e9", "RPBE": "2.3e6, 3.7e7, 9.0e8, 5.3e9", "fastest_over_slowest": "5.8, 4.1, 2.7, 2.2"}}, "routes_in_PBEsol": {"barrier for hopping, in the easiest direction": "Routes of this height span the whole plane. On the corrected potential one of them has 4 moves, of 1.6, 1.6, 1.6 and 1.6 Å, and advances by (2.8, 4.8) Å."}, "sites_and_saddles_in_PBEsol": {"lowest site": {"place": "an hcp hollow (above an atom of the second layer)", "nearest_neighbours_A": "2 Ru at 2.32, 1 Ru at 2.33", "height_over_the_clean_slab's_outermost_atom_A": 1.53, "most_displaced_atom_of_the_slab": "Ru, by 0.26 Å", "adatom's_Bader_charge_e": 0.56, "adatom's_Hirshfeld_moment_muB": 0.0, "change_in_the_work_function_eV": -0.6, "atoms_around_the_adatom_A": "Mo 0.00 0.00 0.00; Ru -1.56 0.90 -1.46; Ru 1.56 0.91 -1.46; Ru 0.00 -1.81 -1.47; Pt 0.00 0.00 -3.52; Ru 2.79 -1.61 -1.51; Ru -2.79 -1.61 -1.51; Ru 0.00 3.22 -1.51"}, "saddle of the hop": {"energy_over_the_lowest_site_eV": 0.402, "place": "a bridge", "nearest_neighbours_A": "2 Ru at 2.23", "height_over_the_clean_slab's_outermost_atom_A": 1.55, "most_displaced_atom_of_the_slab": "Ru, by 0.29 Å", "adatom's_Bader_charge_e": 0.51, "adatom's_Hirshfeld_moment_muB": 0.0, "change_in_the_work_function_eV": -0.62, "adatom's_rough_share_of_the_motion_along_the_path": 0.9, "atoms_around_the_adatom_A": "Mo 0.00 0.00 0.00; Ru 0.86 -1.40 -1.51; Ru -0.79 1.44 -1.51; Ru -2.06 -1.19 -1.44; Ru 2.22 1.28 -1.47; Pt 0.73 0.42 -3.53; Ru -3.45 1.23 -1.52; Ru -0.66 -3.60 -1.52; Ru 0.72 3.66 -1.55; Ru 3.53 -1.20 -1.55; Pt -2.01 0.45 -3.62; Pt -0.62 -1.96 -3.62"}, "saddle of the exchange, whose barrier isn't given": {"energy_over_the_lowest_site_eV": 0.949, "nearest_neighbours_A": "1 Ru at 2.31, 1 Ru at 2.56, 1 Ru at 2.57, 1 Pt at 2.59", "height_over_the_clean_slab's_outermost_atom_A": 0.1, "most_displaced_atom_of_the_slab": "Ru, by 2.07 Å, with its neighbours 1 Mo at 2.31, 1 Ru at 2.32, 1 Ru at 2.35 Å", "adatom's_Bader_charge_e": 0.81, "adatom's_Hirshfeld_moment_muB": 0.0, "cell's_moment_muB": 0.47, "change_in_the_work_function_eV": -0.08, "adatom's_rough_share_of_the_motion_along_the_path": 0.04, "atoms_around_the_adatom_A": "Mo 0.00 0.00 0.00; Ru -0.54 -2.07 0.86; Ru 1.40 2.13 -0.11; Ru -1.44 2.13 -0.12; Pt -0.03 1.33 -2.23; Pt 1.32 -1.07 -2.09; Pt -1.39 -1.09 -2.04; Ru 2.78 -0.21 -0.08; Ru -2.87 -0.18 -0.04; Ru 1.47 -2.85 -0.06; Pt 2.74 1.32 -2.22; Pt -2.78 1.33 -2.20; Pt -0.07 -3.45 -2.13; Ru -2.57 -3.17 0.62"}, "end of the exchange": {"nearest_neighbours_A": "1 Ru at 2.34, 2 Pt at 2.63, 2 Ru at 2.65, 1 Pt at 2.70", "height_over_the_clean_slab's_outermost_atom_A": 0.1, "most_displaced_atom_of_the_slab": "Ru, by 2.24 Å, with its neighbours 1 Mo at 2.34, 2 Ru at 2.37 Å", "place": "in the place of the atom that it pushed out", "adatom's_Bader_charge_e": 0.87, "adatom's_Hirshfeld_moment_muB": 0.0, "change_in_the_work_function_eV": -0.36, "atoms_around_the_adatom_A": "Mo 0.00 0.00 0.00; Ru 1.59 -0.92 1.45; Pt -1.20 -0.90 -2.16; Pt 0.19 1.49 -2.16; Ru -2.64 -0.08 -0.08; Ru -1.25 2.33 -0.09; Pt 1.55 -0.89 -2.02; Ru -1.25 -2.54 -0.07; Ru 1.58 2.37 -0.07; Ru 1.54 -2.77 -0.03; Ru 3.17 0.05 -0.03; Pt -2.60 1.50 -2.20; Pt 0.15 -3.28 -2.19; Pt 2.92 1.51 -2.19"}, "other site 1": {"energy_over_the_lowest_site_eV": 0.0, "place": "an hcp hollow (above an atom of the second layer)", "nearest_neighbours_A": "1 Ru at 2.32, 2 Ru at 2.33", "height_over_the_clean_slab's_outermost_atom_A": 1.53, "most_displaced_atom_of_the_slab": "Ru, by 0.15 Å", "adatom's_Bader_charge_e": 0.56, "adatom's_Hirshfeld_moment_muB": 0.0, "change_in_the_work_function_eV": -0.6, "atoms_around_the_adatom_A": "Mo 0.00 0.00 0.00; Ru 1.56 0.90 -1.46; Ru 0.00 -1.81 -1.47; Ru -1.56 0.90 -1.47; Pt 0.00 0.00 -3.52; Ru 0.00 3.22 -1.51; Ru 2.79 -1.61 -1.51; Ru -2.79 -1.61 -1.51"}}, "clean_surface": {"work_function_eV": {"PBEsol": 5.38, "r²SCAN+rVV10": 5.28, "RPBE": 5.05}, "top_layer's_d_band_centre_from_the_Fermi_level_eV": {"PBEsol": {"Ru": -1.43}}, "largest_Hirshfeld_moment_of_an_atom_muB": {"PBEsol": 0.0, "r²SCAN+rVV10": 1.09, "RPBE": 0.0}}, "free_atom": {"moment_muB": {"PBEsol": 6.0, "r²SCAN+rVV10": 6.0, "RPBE": 6.0}}, "notes_on_the_results": {"doubts": ["For the lowest site, the program warned in r²SCAN+rVV10 that it couldn't confirm the electronic state as the lowest.", "The clean slab is magnetic in r²SCAN+rVV10 (up to 1.09 μB on an atom), but not in PBEsol and RPBE. That magnetism may be an error of the functional, which its values then carry."]}, "run_times": ["r²SCAN+rVV10 relaxation of a bulk metal in the DFT code (1 atoms): 10 s on 8 vCPUs (AMD EPYC).", "r²SCAN+rVV10 relaxation of a clean slab (64 atoms): 2,249 s on 16 vCPUs (AMD EPYC).", "PBEsol relaxation of a bulk metal in the DFT code (1 atoms): 7 s on 8 vCPUs (AMD EPYC).", "PBEsol relaxation of a clean slab, 2 runs (64 atoms): 178 to 237 s each on 16 vCPUs (AMD EPYC).", "search for sites and paths on the learned potential PET-MAD-S v1.6.0 (65 atoms): 343 s on 8 vCPUs (AMD EPYC).", "PBEsol single points that steer the search in the DFT code, 7 runs (65 atoms): 18 to 27 s each on one H100.", "search for sites and paths on the learned potential PET-OMAD-S v1.0.0, corrected to the DFT points so far, 5 runs (65 atoms): 260 to 443 s each on 8 vCPUs (AMD EPYC, Intel Xeon).", "PBEsol points that settle a minimum, and its search for lower states, in the DFT code, 4 runs (65 atoms): 30 to 46 s each on one H100.", "PBEsol points that settle a saddle, and its search for lower states, in the DFT code, 5 runs (65 atoms): 39 to 52 s each on one H100.", "PBEsol single point of a clean slab, with the search for lower states, in the DFT code (64 atoms): 404 s on 16 vCPUs (Intel Xeon 6975P-C).", "PBEsol states of a free atom in the DFT code (1 atoms): 10 s on 8 vCPUs (AMD EPYC).", "PBEsol single points for the adatom's vibrations in the DFT code, 2 runs (65 atoms): 20 to 25 s each on one H100.", "r²SCAN+rVV10 single point of a clean slab, with the search for lower states, in the DFT code (64 atoms): 749 s on 16 vCPUs (AMD EPYC).", "r²SCAN+rVV10 states of a free atom in the DFT code (1 atoms): 34 s on 8 vCPUs (AMD EPYC).", "r²SCAN+rVV10 points that settle a minimum, and its search for lower states, in the DFT code, 2 runs (65 atoms): 168 to 313 s each on one H100.", "r²SCAN+rVV10 points that settle a saddle, and its search for lower states, in the DFT code, 4 runs (65 atoms): 120 to 209 s each on one H100.", "RPBE relaxation of a bulk metal in the DFT code (1 atoms): 8 s on 8 vCPUs (AMD EPYC).", "RPBE relaxation of a clean slab, 2 runs (64 atoms): 132 to 281 s each on 16 vCPUs (AMD EPYC).", "RPBE single point of a clean slab, with the search for lower states, in the DFT code (64 atoms): 289 s on 16 vCPUs (AMD EPYC).", "RPBE states of a free atom in the DFT code (1 atoms): 9 s on 8 vCPUs (AMD EPYC).", "RPBE points that settle a minimum, and its search for lower states, in the DFT code, 2 runs (65 atoms): 41 to 49 s each on one H100.", "RPBE points that settle a saddle, and its search for lower states, in the DFT code, 4 runs (65 atoms): 38 to 98 s each on one H100."]}